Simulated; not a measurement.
{"property": "how strain changes a hop's barrier", "host": "fcc Al", "formula": "Al", "defect": "vanadium on a site of Al paired with a vacancy of Al", "symbol": "V_Al–v_Al", "method": "Plane-wave PAW DFT, in a supercell of 108 sites with 6×6×6 k-points, Methfessel–Paxton smearing of 0.2 eV and the defect's own symmetry, at 0 K and without vibrations, dispersion or spin–orbit coupling. The starts are the lowest form and the highest saddle of the lowest path for long-range travel that a search with elastic bands had found in r²SCAN, without strain and with an older build. That path keeps the vacancy within 4.0 Å of the guest. PBEsol relaxed the atoms to 0.005 eV/Å without strain, and to 0.01 at each strain of the series. The saddle, to twice those forces, came from a minimum-mode search on 2×2×2 k-points that tested its curvature and order once but not its ends, and was mostly followed by relaxations across that mode and our own Newton steps along it. r²SCAN and RPBE each moved the atoms again, without strain. Each method has its own lattice and elastic constants, and its cutoff's middle is 390 eV in PBEsol, 450 eV in r²SCAN and 390 eV in RPBE. Each relaxed cell was searched for lower electronic states of that symmetry. A strained one starts from the unstrained structure and magnetic order, so another form may come lower under strain. Dipoles come from the stress less the perfect supercell's, averaged over the defect's own symmetry.", "known_error": "This kind missed its check against measurements. The main methods missed five measured migration volumes, all small and four of them in metals, by 93% of their mean size on average, and one in its sign. PBEsol came within 15% on average of ten activation volumes of diffusion in Cu, Ag, Au and Al, but those are mostly the vacancy's formation. Five interstitials' anisotropies at rest in bcc metals came within 4% on average, though four were measured only as one range. No compound or saddle's anisotropy was checked. The k-mesh suits the barrier and the migration volume, in which its error mostly cancels, but is coarse for each state's own relaxation volume and dipole. ", "definitions": "Strain and stress are positive in tension. The conventional cell's a lies along x and its b in the plane of x and y, and tensors are listed as xx, yy, zz, yz, xz and xy. The elastic dipole is minus the formation energy's slope in the strain, with the atoms' chemical potentials fixed. The relaxation volume is that energy's slope in the pressure, where 1 Å³ is 6.24 meV/GPa. It's the crystal's change of volume at a fixed number of sites. An atom's listed neighbours are only its nearest, and may leave out bonds that are over about a tenth longer. So these volumes and the series leave out the new site that a vacancy's atom may take elsewhere, which its formation volume and enthalpy would include. The barrier is the saddle's energy over the lowest form's, which needn't lie beside it, and leaves out the defect's formation. The migration dipole is the saddle's less the mean over the lowest form's orientations, and a positive migration volume means that pressure raises the barrier. Under biaxial strain the crystal is a film on the named plane with a free face, and under uniaxial stress a bar along the named direction with free sides, both by linear elasticity. Slopes are for the printed orientation under each equivalent plane or direction. The series takes at each sign the one that lowers the energy most, as if the defect could turn, and does so for the form and the saddle separately, so it gives the easiest copy of this hop, which needn't be enough for long-range travel. The barrier's slopes hold only while a strain splits the lowest form's orientations by less than kT.", "notes": [], "host_crystal": {"space_group": "Fm-3m", "a_b_c_Å": {"PBEsol": [4.015, 4.015, 4.015], "r²SCAN": [3.994, 3.994, 3.994], "RPBE": [4.065, 4.065, 4.065]}, "volume_per_atom_Å3": {"PBEsol": 16.18, "r²SCAN": 15.93, "RPBE": 16.8}, "bulk_modulus_GPa": {"PBEsol": 82, "r²SCAN": 92, "RPBE": 76}, "elastic_constants_in_PBEsol_GPa": {"C11": 118, "C12": 64, "C44": 36}}, "lowest_form": {"structure_in_PBEsol": {"point_group_within_0.04_Å": "4mm", "in_words": "One V has 12 Al at 2.75 to 2.79 Å, and lies on a site of Al, which in the perfect crystal has 12 neighbours at a mean 2.84 Å. A site of Al, which in the perfect crystal has 12 neighbours at a mean 2.84 Å, is empty, with 12 Al at 2.77 to 2.81 Å from its middle.", "nearest_atoms_Å": ["V 1.99 0.00 0.00", "Al 0.04 1.94 0.00", "Al 0.04 0.00 1.94", "Al 0.04 -1.94 0.00", "Al 0.04 0.00 -1.94", "Al 2.02 1.96 1.96", "Al -1.98 1.96 1.96", "Al 2.02 -1.96 1.96", "Al 2.02 1.96 -1.96", "Al -1.98 -1.96 1.96", "Al -1.98 1.96 -1.96", "Al 2.02 -1.96 -1.96", "Al -1.98 -1.96 -1.96", "Al 3.97 1.95 0.00", "Al 3.97 0.00 1.95", "Al -3.96 1.98 0.00", "Al 3.97 -1.95 0.00", "Al -3.96 0.00 1.98", "Al 3.97 0.00 -1.95", "Al -3.96 -1.98 0.00"]}, "change_in_the_cell's_moment_μB": {"PBEsol": 0.0, "r²SCAN": 1.7, "RPBE": 0.8}, "guest's_moment_μB": {"PBEsol": 0.0, "r²SCAN": 1.6, "RPBE": 0.8}, "Bader_charges_and_volumes_in_PBEsol": "V +0.14 e and 14.6 Å³", "elastic_dipole_eV": {"PBEsol": [-6.9, -5.9, -5.9, 0.0, 0.0, 0.0], "r²SCAN": [-4.9, -3.9, -3.9, 0.0, 0.0, 0.0], "RPBE": [-5.9, -5.3, -5.3, 0.0, 0.0, 0.0]}, "relaxation_volume_Å3": {"PBEsol": -12.2, "r²SCAN": -7.4, "RPBE": -11.6}}, "saddle": {"structure_in_PBEsol": {"point_group_within_0.04_Å": "mmm", "in_words": "One V lies between the sites, with 4 Al at 2.58 Å. A site of Al, which in the perfect crystal has 12 neighbours at a mean 2.84 Å, is empty, with 2 Al at 2.63 Å and 9 Al at 2.79 to 2.94 Å from its middle. A second has the same distances. The largest moments, in μB, are 1.74 on V.", "nearest_atoms_Å": ["V 0.00 0.00 0.00", "Al 0.99 -0.99 2.16", "Al -0.99 0.99 2.16", "Al 0.99 -0.99 -2.16", "Al -0.99 0.99 -2.16", "Al -2.83 0.89 0.00", "Al -0.89 2.83 0.00", "Al 2.83 -0.89 0.00", "Al 0.89 -2.83 0.00", "Al -2.96 -1.02 1.99", "Al 1.02 2.96 1.99", "Al 2.96 1.02 1.99", "Al -1.02 -2.96 1.99", "Al -2.96 -1.02 -1.99", "Al 1.02 2.96 -1.99", "Al 2.96 1.02 -1.99", "Al -1.02 -2.96 -1.99", "Al 2.98 2.98 0.00", "Al -2.98 -2.98 0.00"]}, "change_in_the_cell's_moment_μB": {"PBEsol": 1.7, "r²SCAN": 2.5, "RPBE": 2.2}, "guest's_moment_μB": {"PBEsol": 1.7, "r²SCAN": 2.5, "RPBE": 2.2}, "Bader_charges_and_volumes_in_PBEsol": "V +0.10 e and 17.7 Å³", "elastic_dipole_eV": {"PBEsol": [-6.0, -6.0, 1.4, 0.0, 0.0, 1.8], "r²SCAN": [-4.2, -4.2, 3.7, 0.0, 0.0, 1.4], "RPBE": [-4.7, -4.7, 2.3, 0.0, 0.0, 1.5]}, "relaxation_volume_Å3": {"PBEsol": -6.8, "r²SCAN": -2.8, "RPBE": -5.1}}, "hop": {"largest_moves_between_its_ends": "V by (2.1, 2.1, 0.0) Å", "barrier_eV": {"PBEsol": 1.89, "r²SCAN": 1.81, "RPBE": 1.67}, "migration_dipole_eV": {"PBEsol": [0.3, 0.3, 7.7, 0.0, 0.0, 1.8], "r²SCAN": [0.1, 0.1, 7.9, 0.0, 0.0, 1.4], "RPBE": [0.7, 0.7, 7.7, 0.0, 0.0, 1.5]}, "migration_volume_Å3": {"PBEsol": 5.3, "r²SCAN": 4.7, "RPBE": 6.5}, "slopes_of_the_barrier": {"meV_per_%_of_biaxial_strain": {"(1 1 1), (1 1 -1)": {"PBEsol": -8, "r²SCAN": -16, "RPBE": -14}, "(1 -1 -1), (1 -1 1)": {"PBEsol": -53, "r²SCAN": -48, "RPBE": -52}}, "meV_per_%_of_strain_under_uniaxial_stress": {"[1 0 0], [0 1 0]": {"PBEsol": 25, "r²SCAN": 26, "RPBE": 23}, "[0 0 1]": {"PBEsol": -75, "r²SCAN": -79, "RPBE": -72}}}, "classical_rates_with_an_assumed_prefactor_of_1e13_per_s": {"at_400_°C": {"log10_of_hops_per_s": {"PBEsol": -1.1, "r²SCAN": -0.5, "RPBE": 0.5}, "factor_at_1_GPa_of_pressure": {"PBEsol": 0.56, "r²SCAN": 0.6, "RPBE": 0.5}, "range_of_the_methods_in_decades": 1.6}}}, "agreement_of_the_methods": "Each of the defect's volumes and slopes has 3 methods. Of the 7 that aren't close to zero, they agree on every sign, and their range is a median 28% of the largest size.", "series_in_PBEsol": {"hydrostatic_pressure": {"volume_change_%": [-1.5, 0.0, 1.5], "pressure_GPa": [1.28, 0.0, -1.19], "lowest_form": {"mean_distance_from_V_to_its_12_nearest_Al_Å": [2.758, 2.769, 2.78], "mean_distance_from_an_empty_site_of_Al_to_its_neighbours_Å": [2.772, 2.788, 2.803]}, "saddle": {"mean_distance_from_V_to_its_4_nearest_Al_Å": [2.565, 2.578, 2.591], "mean_distance_from_an_empty_site_of_Al_to_its_neighbours_less_any_that_has_left_its_site_Å": [2.802, 2.816, 2.83]}, "barrier_eV": [1.926, 1.886, 1.844]}, "biaxial_strain_on_(1 1 1)_unless_another_is_named": {"strain_%": [-2.0, -1.0, 0.0, 1.0, 2.0], "stress_GPa": [-3.16, -1.48, 0.0, 1.28, 2.36], "volume_change_per_unit_strain": 1.12, "lowest_form": {"mean_distance_from_V_to_its_12_nearest_Al_Å": [2.749, 2.76, 2.769, 2.776, 2.784], "mean_distance_from_an_empty_site_of_Al_to_its_neighbours_Å": [2.764, 2.776, 2.788, 2.799, 2.81]}, "saddle": {"plane": ["(1 1 1)", "(1 1 1)", null, "(1 -1 -1)", "(1 -1 -1)"], "mean_distance_from_V_to_its_4_nearest_Al_Å": [2.553, 2.567, 2.578, 2.586, 2.591], "mean_distance_from_an_empty_site_of_Al_to_its_neighbours_less_any_that_has_left_its_site_Å": [2.793, 2.805, 2.816, 2.826, 2.835]}, "barrier_eV": [1.897, 1.894, 1.886, 1.833, 1.786]}, "uniaxial_stress_along_[1 0 0]_unless_another_is_named": {"strain_%": [-1.0, 0.0, 1.0], "stress_GPa": [-0.74, 0.0, 0.73], "volume_change_per_unit_strain": 0.3, "lowest_form": {"direction": ["[1 0 0]", null, "[0 1 0]"], "mean_distance_from_V_to_its_12_nearest_Al_Å": [2.766, 2.769, 2.771], "mean_distance_from_an_empty_site_of_Al_to_its_neighbours_Å": [2.783, 2.788, 2.79]}, "saddle": {"direction": ["[1 0 0]", null, "[0 0 1]"], "mean_distance_from_V_to_its_4_nearest_Al_Å": [2.579, 2.578, 2.588], "mean_distance_from_an_empty_site_of_Al_to_its_neighbours_less_any_that_has_left_its_site_Å": [2.813, 2.816, 2.819]}, "barrier_eV": [1.87, 1.886, 1.815]}}, "run_times": ["PBEsol relaxation and search for lower states of the perfect supercell, in the DFT code (108 atoms): 37 s on 16 vCPUs (AMD EPYC).", "PBEsol relaxation and search for lower states, in the DFT code (107 atoms): 268 s on 32 vCPUs (AMD EPYC 9755).", "PBEsol relaxations and searches for lower states under strain of the perfect supercell, in the DFT code, 6 runs (108 atoms): 57 to 175 s each on 16 vCPUs (AMD EPYC).", "PBEsol relaxations and searches for lower states under strain, in the DFT code, 3 runs (107 atoms): 1,005 to 7,612 s each on 32 vCPUs (AMD EPYC 9755, Intel Xeon).", "PBEsol saddle search, in the DFT code (107 atoms): 258 s on 32 vCPUs (AMD EPYC 9755).", "PBEsol saddle search and search for lower states, in the DFT code (107 atoms): 397 s on 32 vCPUs (Intel Xeon).", "PBEsol saddle searches and searches for lower states under strain, in the DFT code, 3 runs (107 atoms): 465 to 2,654 s each on 32 vCPUs (AMD EPYC 9755, Intel Xeon).", "r²SCAN relaxation and search for lower states of the perfect supercell, in the DFT code (108 atoms): 38 s on 16 vCPUs (AMD EPYC).", "r²SCAN relaxation and search for lower states, in the DFT code (107 atoms): 235 s on 32 vCPUs (AMD EPYC).", "r²SCAN saddle search and search for lower states, in the DFT code (107 atoms): 680 s on 32 vCPUs (Intel Xeon).", "RPBE relaxation and search for lower states of the perfect supercell, in the DFT code (108 atoms): 37 s on 16 vCPUs (AMD EPYC).", "RPBE relaxation and search for lower states, in the DFT code (107 atoms): 305 s on 32 vCPUs (AMD EPYC).", "RPBE saddle search and search for lower states, in the DFT code (107 atoms): 171 s on 32 vCPUs (AMD EPYC)."]}